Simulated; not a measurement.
{"formula": "CuSc6Se5", "space_group": "C2/m", "property": "electric field gradients and quadrupole couplings", "method": {"name": "r²SCAN", "program": "dft", "known_error": "In our tests on 74 crystals, 83 quadrupole couplings of various elements lay typically 10% from the measured ones, and within 25% four times in five, though small ones can be far off."}, "notes": ["The gradients are for atoms at rest. Vzz is the tensor's principal value of largest size. A coupling is the size of eQVzz/h, for the isotope's tabulated quadrupole moment Q (Stone, IAEA, INDC(NDS)-0833, 2021). A site's number counts its element's sites in the structure's order."], "caution": "Some of these results are doubtful; see the notes after them.", "values": {"sites": {"Cu": {"Vzz_1e21_V_per_m2": 0.55, "asymmetry": 0.94, "Vzz_axis": "along b", "isotope": "63Cu", "quadrupole_coupling_size_MHz": 2.95, "highest_NQR_line_MHz": 1.68}, "Sc1": {"Vzz_1e21_V_per_m2": -2.25, "asymmetry": 0.04, "isotope": "45Sc", "quadrupole_coupling_size_MHz": 11.9, "highest_NQR_line_MHz": 2.56}, "Sc2": {"Vzz_1e21_V_per_m2": -2.28, "asymmetry": 0.02, "isotope": "45Sc", "quadrupole_coupling_size_MHz": 12.1, "highest_NQR_line_MHz": 2.6}, "Se1": {"Vzz_1e21_V_per_m2": 4.45, "asymmetry": 0.13}, "Se2": {"Vzz_1e21_V_per_m2": -0.47, "asymmetry": 0.78}, "Se3": {"Vzz_1e21_V_per_m2": -2.51, "asymmetry": 0.02}}}, "structure": {"cell": {"a": 6.687, "b": 11.56, "c": 6.679, "beta": 109.44}, "sites": [["Cu", "2a", 0, 0, 0], ["Sc", "4i", 0.2335, 0, 0.7613], ["Sc", "8j", 0.235, 0.1569, 0.236], ["Se", "2d", 0, 0.5, 0.5], ["Se", "4g", 0, 0.3344, 0], ["Se", "4h", 0, 0.1733, 0.5]], "relaxed_in": "r²SCAN", "starting_structure": "a calculated one from the Alexandria database"}, "ground_state": {"method": "r²SCAN", "program": "dft", "energy_above_hull_meV_per_atom": 2, "magnetic_order": "none"}, "notes_on_the_results": {"notes": ["At Cu, a coarser mesh of k-points changes the gradient by 23%.", "By Löwdin's projections, Cu's d orbitals hold 9.59 electrons, and dxy + dx²−y² − (dxz + dyz)/2 − dz² is 0.00, with z along the axis of Vzz. These counts move charge from anions to cations, so they compare only between sites with like neighbours, and to about 0.03 electron. A positive imbalance makes Vzz more positive, but uneven p orbitals, which aren't counted, often outweigh it.", "At Sc1, Sc2, Se1, Se2 and Se3, a coarser mesh of k-points may change the gradient by up to a quarter, or by 0.04 × 10²¹ V/m² where it is small.", "Where the asymmetry is near 1, Vzz's sign and axis say little."]}, "run_times": {"this_property": ["r²SCAN single point with electric field gradients, 2 runs (12 atoms): 18 s (448 k-points) and 26 s (768 k-points) on 16 vCPUs (AMD EPYC).", "r²SCAN single point (12 atoms, 448 k-points): 25 s on 16 vCPUs (AMD EPYC).", "Together these used 18 vCPU-minutes."]}}